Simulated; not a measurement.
{"formula": "Pd2Si", "space_group": "P-62m", "property": "sound speeds, the Debye temperature, and rough estimates of the thermal conductivity", "method": {"name": "Christoffel's equation for sound, starting from the crystal as relaxed in RPBE", "program": "dft", "run_in": "RPBE", "by_quantity": ["Debye temperature, longitudinal speed of sound, transverse speed of sound: RPBE, from the elastic constants"], "in_general": "The elastic constants, from strained cells in the ground state's own method, give the speeds and the Debye temperature. Cahill's model gives the conductivity of a glass, and Slack's formula a rough one for the crystal, with no scattering calculated and the anharmonicity guessed from Poisson's ratio. In our test on 51 measured crystals, with r²SCAN's elastic constants, Slack's was typically off by a factor of 2.6, either way. The ground state's own program gives the stresses. Our own scripts fit the elastic constants to them, and apply the published formulas."}, "values": {"longitudinal_sound_speed_of_a_polycrystal_in_km/s": 4.99, "shear_sound_speed_of_a_polycrystal_in_km/s": 2.25, "Debye_mean_of_the_sound_speeds_in_km/s": 2.46, "highest_sound_speed_in_any_direction_in_km/s": 5.37, "lowest_sound_speed_in_any_direction_in_km/s": 1.68, "acoustic_impedance_of_a_polycrystal_in_MRayl": 45.1, "Debye_temperature_from_the_elastic_constants_in_K": 299, "least_lattice_thermal_conductivity_at_300_K_by_Cahill's_model_in_W/(m_K)": 0.8, "lattice_thermal_conductivity_at_300_K_by_Slack's_formula_in_W/(m_K)": null}, "structure": {"cell": {"a": 6.559, "c": 3.557}, "sites": [["Pd", "3f", 0.3941, 0, 0], ["Pd", "3g", 0.7354, 0, 0.5], ["Si", "1a", 0, 0, 0], ["Si", "2d", "1/3", "2/3", 0.5]], "relaxed_in": "RPBE", "starting_structure": "a measured one from the Crystallography Open Database"}, "notes_on_the_results": {"notes": ["Sound, from the elastic constants by the DFT code's RPBE: in a polycrystal 4.99 km/s lengthwise and 2.25 in shear, from a bulk modulus of 164 GPa, a shear modulus of 45.8 GPa and a density of 9.05 g/cm³. Its acoustic impedance is 45.1 MRayl.", "The three waves' speeds in km/s are 4.88, 3.14 and 1.85 along a; 4.42, 3.14 and 3.14 along c. Over all directions they range from 1.68 to 5.37.", "Debye temperature: 299 K, from a mean speed of 2.46 km/s, which is over the single crystal's directions and weights the slowest waves most.", "Cahill's model gives 0.80 W/(m K) at 300 K for the conductivity that its lattice would have as a glass, which is roughly the least that it could have.", "In RPBE it is a metal, whose electrons carry and scatter heat, so Slack's estimate is left out."]}, "run_times": {"this_calculation": ["RPBE relaxation in a fixed cell for the elastic constants, 4 runs (9 atoms, 2,299 k-points): from 17 s (4 steps) to 94 s (5 steps) on 16 vCPUs (AMD EPYC), summing to 3.6 min."]}}